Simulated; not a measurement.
{"formula": "ScNiP2", "space_group": "P4/nmm", "property": "plasma frequency and Fermi velocity", "method": {"name": "r²SCAN", "program": "The DFT code and BoltzTraP2 26.3.1", "known_error": "In our tests on 28 metals, its plasma frequencies missed the measured ones by 13% in the median and were mostly too high, most of all in the magnets Fe and FeSn, at 1.7 and 2.6 times the measured."}, "notes": ["BoltzTraP2 interpolated the bands from 10545 irreducible k-points. The sums over the Fermi surface are at 300 K, without spin–orbit coupling. The plasma frequency is Drude's, unscreened. All electrons are taken to have one mean free path λ, which isn't calculated. Correlations that make electrons heavier are left out.", "These are the figures of the magnetic order that is given, and can change much with that order."], "caution": "The crystal's structure or ground state is in some doubt; see the notes after the results.", "values": {"plasma_frequency_eV": 3.3, "rms_fermi_velocity_1e5_m_per_s": 3.3, "resistivity_times_mean_free_path_1e-16_ohm_m2": 17.3, "lowest_plasma_frequency_eV": 2.08, "highest_plasma_frequency_eV": 3.77, "resistivity_times_mean_free_path_along_best_axis_1e-16_ohm_m2": 13.1, "resistivity_times_mean_free_path_along_worst_axis_1e-16_ohm_m2": 48.2}, "structure": {"origin_choice": 2, "cell": {"a": 3.609, "c": 8.938}, "sites": [["Sc", "2c", 0.25, 0.25, 0.2706], ["Ni", "2a", 0.75, 0.25, 0], ["P", "2b", 0.75, 0.25, 0.5], ["P", "2c", 0.25, 0.25, 0.8523]], "relaxed_in": "r²SCAN", "starting_structure": "a calculated one from the Alexandria database"}, "ground_state": {"method": "r²SCAN", "program": "dft", "energy_above_hull_meV_per_atom": 102, "magnetic_order": "antiferromagnetic", "kind_of_order_is_decided_in_this_method": false}, "notes_on_the_results": {"notes": ["The plasma frequency is 3.77 eV in the ab plane and 2.08 along c, with a root mean square of 3.30. On their own k-mesh, these sums have 0.56 states per eV and atom at the Fermi level.", "The resistivity times λ is 13.1 × 10⁻¹⁶ Ω m² in the ab plane and 48.2 along c, with a harmonic mean of 17.3.", "The remaining notes are on the crystal's structure and ground state.", "The magnetic order is undecided, since the lowest states are too close to rank with confidence. DFT often gives a metal weak moments that the real one lacks, so this one's may not be real."]}, "run_times": {"this_property": ["r²SCAN single point with band energies, 43 runs (16 atoms, 392 k-points, spin-polarised): from 15 s (bands at 45 k-points) to 78 s (bands at 482 k-points) on 16 vCPUs (AMD EPYC), summing to 35 min.", "BoltzTraP2, band interpolation and Boltzmann transport, 5 runs (16 atoms): from 6 s (18 bands, 45 irreducible k-points) to 29 s (22 bands, 1,444 irreducible k-points) on 4 vCPUs (AMD EPYC), summing to 58 s.", "BoltzTraP2, band interpolation and Boltzmann transport, 2 runs (16 atoms, 22 bands): 82 s (3,861 irreducible k-points) and 11 min (10,545 irreducible k-points) on 32 vCPUs (AMD EPYC).", "Together these used 16 vCPU-hours."]}}